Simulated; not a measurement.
{"formula": "ScGa3", "space_group": "R-3m", "property": "optical response and colour of a metal", "method": {"name": "r²SCAN", "program": "dft", "known_error": "In our tests on 21 metals, its reflectance near 633 nm missed the measured one by 4 percentage points in the median, but by 19 to 28 in copper, TiN and AuAl₂, and in an earlier test by 38 in VN."}, "notes": ["The spectrum is that of independent particles, without local fields or spin–orbit coupling. The free electrons' damping isn't calculated, but taken as 0.1 eV. The transitions between bands are smeared by 0.1 eV, and their lifetimes, which would smooth peaks and dips, are left out.", "A reflectance is a flat surface's at normal incidence, and the colour is that of its mirror reflection in daylight. They and ε are means over polarisations. The film is free-standing and has that mean ε, and the sunlight is AM1.5G. The sphere is far smaller than the wavelength, and a value for a range is a mean over photon energy.", "The lowest plasmon is taken as the first energy at which ε₁ rises through zero with an ε₂ under 2, or under 5 if that zero is sharp. The strongest peak of energy loss can lie far higher. Over 8 eV ε₁ often grazes zero, so the plasmon can be many eV wide, and another zero could have counted. Its energy hasn't been tested against measurement."], "values": {"unscreened_plasma_energy_of_free_electrons_eV": 4.35, "polarisation_of_plasmon_and_onset": "none, as they are those of the mean ε", "lowest_plasmon_eV": 14.57, "interband_onset_eV": null, "reflectance_percent": {"450 nm": 68, "550 nm": 69, "633 nm": 69, "650 nm": 69}, "permittivity_at_633_nm": {"ε1": -10, "ε2": 41}, "interband_ε2": {"0.5 eV": 80, "0.75 eV": 77, "1 eV": 64, "1.25 eV": 51, "1.5 eV": 40, "2 eV": 39, "3 eV": 16, "5 eV": 9.9}, "plasmonic_quality_−ε1/ε2_at_633_nm": 0.25, "colour_CIELAB": {"L*": 86, "a*": -1, "b*": 1, "C*": 1}, "sunlight_absorbed_by_an_opaque_piece_percent": 31, "daylight_through_a_10_nm_film_percent": 11, "width_of_hyperbolic_range_eV": 0.0, "absorption_of_a_small_sphere_in_water_um2_per_um3": {"400 to 700 nm": 9.7, "700 to 1350 nm": 3.0}, "mean_interband_ε2_from_800_to_2500_nm": 63}, "structure": {"cell": {"a": 5.882, "c": 20.402}, "sites": [["Sc", "3a", 0, 0, 0], ["Sc", "6c", 0, 0, 0.2203], ["Ga", "9e", 0.5, 0, 0], ["Ga", "18h", 0.1542, 0.8458, 0.5561]], "relaxed_in": "r²SCAN", "starting_structure": "a guess, made by putting other elements into a known structure and scaling its cell"}, "ground_state": {"method": "r²SCAN", "program": "dft", "energy_above_hull_meV_per_atom": 26, "magnetic_order": "none"}, "notes_on_the_results": {"notes": ["The free electrons' plasma energy is 4.35 eV (4.3 across c and 4.4 along c). The mean ε₁ first rises through zero at 0.55 eV, but with an ε₂ of 96 that is too damped to count as a plasmon. The lowest zero that is sharp, or has little loss, is the plasmon at 14.57 eV.", "The mean ε₂ of the transitions between bands is already over 1 at 0.3 eV, the lowest energy that is looked at, so no onset is given. A clear window, in which it stays under 1 just above the plasmon, is looked for only where the plasmon lies under 5 eV.", "The absorption of a small sphere of it in water has no strong, clear peak between 0.5 and 5 eV, but rises to 45 μm² per μm³ by 5 eV. The sphere's plasmon needs ε₁ near −3.5 and a small ε₂.", "From 0.49 eV to 0.83 eV, ε₁ is negative for one polarisation and positive for another, and that is the widest of several such stretches. But to count as hyperbolic it has to be larger in size than ε₂ in both, and no such range is 0.05 eV wide. Within that stretch it comes nearest at 0.56 eV, where ε is 12 + 96i across c and −23 + 95i along c.", "The remaining notes are on the crystal's structure and ground state.", "The crystal lies 26 meV per atom above another structure of this formula, a measured one (COD 1523115) in space group Pm-3m."]}, "run_times": {"this_property": ["r²SCAN single point with independent-particle optics (12 atoms, 320 k-points, 152 bands, k·p interpolation between the k-points): 2.3 min on 4 vCPUs (Intel Xeon)."]}}